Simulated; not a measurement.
{"formula": "Sc2IrZn", "space_group": "Fm-3m", "property": "Bader charges", "method": {"name": "r²SCAN, with Bader's analysis of the density", "program": "our DFT code", "known_error": "In our tests on over 100 crystals, our DFT code's and VASP's mean charges of an element differed by 0.01 e in the median, and by about 0.3 e at most, in perchlorates, where our DFT code's match a calculation with all the electrons."}, "notes": ["A Bader charge is not an oxidation state: in a salt it's usually smaller, and in an alloy it also counts how the atoms share the space.", "Our own script averages the atoms' charges, and gives any maximum of the density on a bond between two like atoms of a non-metal or metalloid to those atoms.", "Electrons between the atoms, as in an electride, count as an atom's unless the density has a maximum there.", "The values leave out spin–orbit coupling."], "values": {"mean_charges_e": {"Sc": 1.57, "Ir": -2.42, "Zn": -0.71}, "mean_basin_volumes_Å3": {"Sc": 10.6, "Ir": 29.6, "Zn": 18.6}}, "structure": {"cell": {"a": 6.52}, "sites": [["Sc", "8c", 0.25, 0.25, 0.25], ["Ir", "4a", 0, 0, 0], ["Zn", "4b", 0.5, 0.5, 0.5]], "relaxed_in": "r²SCAN", "starting_structure": "a calculated one from the Materials Project"}, "ground_state": {"method": "r²SCAN", "program": "our DFT code", "energy_above_hull_meV_per_atom": 6, "magnetic_order": "none"}, "run_times": {"this_property": ["Our DFT code, r²SCAN single point with Bader charges (4 atoms, 15×15×15 k-mesh): 10 s on 4 vCPUs (AMD EPYC)."]}}